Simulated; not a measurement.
{"formula": "NbS2", "space_group": "R3m", "property": "altermagnetism and spin splitting", "method": {"name": "r²SCAN+rVV10", "program": "dft", "known_error": "Its classing of a given order agreed with a second analysis for all 137 antiferromagnets in our tests, so it is as sure as the calculated order and structure."}, "notes": ["These values belong to the calculated collinear order, which may well not be the real one, and another order would have others.", "The remaining notes are on the crystal's structure and ground state.", "r²SCAN+rVV10 can choose the wrong magnetic order, or give one to a crystal that really has none."], "caution": "The crystal's structure or ground state is in some doubt; see the notes after the results.", "values": {"is_altermagnet": false, "largest_spin_moment_within_a_sphere_μB": 0.43}, "structure": {"cell": {"a": 3.34, "c": 18.385}, "sites": [["Nb", "3a", 0, 0, 0], ["S", "3a", 0, 0, 0.2487], ["S", "3a", 0, 0, 0.4183]], "relaxed_in": "r²SCAN+rVV10", "starting_structure": "a calculated one from the Alexandria database"}, "ground_state": {"method": "r²SCAN+rVV10", "program": "dft", "energy_above_hull_meV_per_atom": 0, "magnetic_order": "antiferromagnetic"}, "notes_on_the_results": {"notes": ["In the calculated order, spins are parallel out to 3.34 Å, and opposed in all of the Nb–Nb pairs at 5.79 Å and in all at 6.42 Å. The real crystal's pattern can be another.", "It isn't an altermagnet, since a translation takes one spin's atoms to the other's, which makes the two spins' bands the same at every k-point. None of the orders that were searched is one.", "The remaining notes are on the crystal's structure and ground state.", "The crystal's relaxation began in space group Fmm2 with 3 atoms in the primitive cell, and didn't keep that symmetry, though it ended within 0.03 Å of some that it had lacked.", "Calculated moments can open a gap as narrow as this crystal's in one that is really a metal, as r²SCAN's do in TaSe₂, though a real gap may also be wider."]}}